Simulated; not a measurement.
{"material": "amorphous SiO₂/largely crystalline HfO₂ with an oxide layer of 75% Ge and 25% Y", "family": "dipole layers between amorphous silica and largely crystalline hafnia", "design": {"dopant": "Ge", "codopant": "Y", "share": 25}, "added_cations_1e14_per_cm2": {"Ge": 5.44, "Y": 1.81}, "method": "Learned potentials made this structure. NEP89 quenched the two films, and PET-MAD relaxed them, and then, with every mass set to 25 u, melted the middle of the stack at 5000 K, held it at 3200 K for 4.5 ps, cooled it to 1400 K in 9 ps and then to 100 K, and relaxed it. r²SCAN at 500 eV (PAW, Γ point, dipole correction) then relaxed it for up to 12 steps, towards 0.12 eV/Å. Atoms tagged 0 stayed where the potentials put them, and those tagged 2 moved as one body. The undoped stacks' and crystalline oxides' values were calculated beforehand in the DFT code, with the same PAW files. A threshold shift is the vacuum step of a blank, which is the same stack with a layer of HfO₂, less this stack's.", "check_against_measurements": "This method missed its check: for six elements, differences between mean shifts were 0.32 V off, where 0.25 was allowed and predicting no change gives 0.44. That supports a large change's direction, and not its size. The other quantities are unchecked. No measured shift was compared for Ge. Measured with Y alone, in other stacks: −0.14 V for 0.1 nm of its oxide, and −0.22 V for 0.7 nm (Zheng et al., IEEE Transactions on Electron Devices, 2022).", "limits": "There is no silicon channel, gate metal or fixed charge, and the layer was put at the interface by hand. The potentials have no explicit long-range electrostatics. PET-MAD's energies favour large dipoles more than r²SCAN's do, so it probably exaggerates differences between layers. The slab's free faces can set its gap. The melt's height is fixed by an assumed volume for each oxide, which the added thickness mostly repeats.", "note": "This is one small glass. Its step scatters from glass to glass by 0.6 to 1.2 V, depending on the layer, so only the mean of many is a prediction. A state's shares are as the DFT code divides it among the atoms, and another division would give other shares.", "zero_of_the_shifts": "The blank only adds HfO₂ to HfO₂, which should shift nothing, yet its vacuum step lies 0.26 ± 0.05 V from that of the stack with no layer, for an unknown cause. So the zero of these shifts is unsure by about that much, and those from the blank were mostly more negative than the measured ones. This layer's mean shift is negative from the blank and positive from the stack with no layer, so the calculation doesn't show which way it moves a threshold.", "threshold_shift_of_all_cells_V": {"mean": -0.084, "standard_error": 0.071, "cells": 126, "mean_from_the_stack_with_no_layer": 0.177}, "r2SCAN": {"vacuum_step_hafnia_less_silica_eV": -0.836, "slab_gap_eV": 3.553, "highest_filled_state_shares": {"O": 0.96, "Si": 0.0, "Hf": 0.04, "Ge": 0.0, "Y": 0.0}, "lowest_empty_state_shares": {"O": 0.6, "Si": 0.07, "Hf": 0.03, "Ge": 0.3, "Y": 0.0}, "threshold_shift_V": -0.787, "largest_force_left_eV_per_angstrom": 0.047, "dopants": {"Ge": {"effective_coordination_number": 4.34, "oxygen_bond_angstrom": 1.79, "share_of_its_oxygens_on_Si": 0.32, "share_of_its_oxygens_on_Hf": 0.59}, "Y": {"effective_coordination_number": 5.1, "oxygen_bond_angstrom": 2.24, "share_of_its_oxygens_on_Si": 0.56, "share_of_its_oxygens_on_Hf": 0.56}}, "Si_O_Si_bridges": 42, "oxygens_on_one_Si": 12, "O_O_bonds": 0}, "structure_from_the_learned_potentials": {"cell_angstrom": [10.5, 10.5, 29.0], "elements": "O Si O Si O O O Si Si Si Si O O O O O O O Si O O O O O O O O Si Si O O O Si Si Si Si O O O O O Si O Si Si O O Si O O O Si Si Si O O Si O O O O O O O O O O Si Si O O Si O O O O Hf O Hf O Hf O O O O O O O Hf O O O O Hf O Hf Hf Hf Hf Hf O O O O O O O O Hf Hf O O O O O O O O Hf Hf O O Hf O Hf O O Hf O Hf O Hf O O Hf O Hf O Hf Hf O Hf O O O Ge Y Ge Ge O Ge Y O O O O O O O O O O Ge Ge O O O", "tags": "11100011011101111000110011011101001011001111000111100000000100000100000112211211111112122112122122112222121111211122211212222222211211212212112211111111111111111111111", "positions_angstrom": [[6.565, 2.473, 16.329], [3.066, 2.19, 12.148], [6.254, 2.877, 9.445], [8.991, 2.382, 6.295], [5.299, 9.043, 7.194], [9.316, 6.219, 5.209], [0.054, 3.259, 10.942], [8.365, 0.75, 11.694], [4.609, 7.704, 7.777], [1.669, 6.953, 12.013], [5.914, 4.359, 10.051], [1.763, 10.213, 10.136], [9.418, 9.768, 7.557], [10.079, 0.194, 11.496], [7.052, 5.423, 9.629], [2.805, 7.026, 10.877], [4.434, 4.908, 9.583], [3.86, 3.095, 8.082], [1.38, 1.75, 6.654], [6.755, 5.609, 5.202], [2.292, 6.466, 13.435], [4.73, 7.746, 9.351], [10.026, 8.776, 5.208], [5.055, 3.831, 5.943], [1.633, 2.365, 16.896], [8.208, 1.328, 10.189], [8.08, 2.36, 7.649], [4.284, 7.721, 10.89], [0.451, 4.741, 10.356], [7.127, 6.077, 13.55], [10.437, 7.407, 7.407], [6.009, 4.326, 11.682], [5.292, 5.45, 5.875], [2.692, 6.386, 6.226], [2.632, 0.858, 9.368], [8.342, 5.941, 8.835], [5.315, 6.809, 11.743], [9.711, 5.363, 9.52], [0.071, 2.704, 6.568], [8.96, 0.892, 5.591], [1.823, 4.461, 9.558], [0.583, 9.471, 10.908], [0.63, 5.799, 11.567], [7.018, 7.171, 14.786], [9.948, 10.167, 6.058], [8.339, 5.241, 7.394], [8.464, 3.611, 5.376], [7.284, 1.725, 8.914], [8.492, 7.79, 14.992], [0.987, 8.45, 12.096], [1.597, 1.592, 12.866], [4.161, 2.634, 6.56], [5.199, 0.071, 7.709], [8.218, 5.172, 5.775], [0.951, 0.298, 6.056], [2.693, 2.35, 5.889], [10.4, 7.28, 5.776], [2.547, 5.174, 7.319], [3.906, 0.121, 8.688], [10.236, 8.629, 9.845], [8.208, 7.57, 8.676], [5.4, 6.366, 7.242], [3.919, 6.022, 5.192], [6.625, 0.3, 8.417], [1.715, 1.569, 8.218], [4.296, 1.456, 12.767], [4.995, 1.237, 6.583], [9.597, 8.398, 8.406], [3.162, 4.442, 8.647], [3.12, 7.67, 7.12], [1.366, 6.71, 5.374], [5.847, 5.61, 12.68], [2.556, 4.363, 15.236], [1.819, 9.776, 23.804], [1.82, 6.278, 23.808], [5.284, 2.902, 20.166], [9.232, 0.964, 19.659], [1.817, 2.776, 23.804], [4.244, 1.101, 19.702], [8.346, 8.111, 17.846], [9.886, 8.203, 16.313], [0.414, 4.31, 18.341], [4.299, 2.386, 17.688], [2.838, 6.219, 19.919], [0.508, 8.432, 18.24], [4.224, 4.528, 21.795], [0.44, 6.588, 16.528], [9.474, 4.534, 21.793], [2.97, 8.027, 23.38], [2.576, 10.21, 17.326], [5.993, 1.079, 18.692], [9.477, 8.026, 21.795], [3.397, 9.666, 14.726], [2.966, 1.026, 23.377], [6.745, 1.029, 21.991], [2.066, 0.303, 15.56], [0.384, 9.776, 22.275], [5.635, 6.278, 22.279], [4.08, 7.943, 19.632], [9.387, 8.038, 19.69], [9.47, 1.033, 21.792], [1.499, 4.528, 21.99], [9.51, 9.78, 23.743], [9.508, 2.781, 23.744], [5.504, 4.715, 18.226], [9.512, 6.278, 23.75], [5.586, 10.238, 16.502], [8.13, 2.743, 19.683], [1.516, 6.232, 18.188], [9.288, 4.55, 19.612], [6.749, 4.529, 21.989], [2.914, 4.663, 17.804], [0.058, 2.749, 20.166], [5.392, 6.326, 20.084], [4.22, 1.028, 21.794], [7.071, 6.278, 23.807], [4.261, 9.779, 23.752], [3.728, 1.887, 15.405], [4.02, 4.59, 19.636], [8.216, 1.028, 23.376], [2.868, 9.83, 19.776], [4.261, 6.276, 23.748], [8.22, 8.027, 23.378], [1.504, 8.027, 21.988], [2.966, 4.526, 23.378], [7.068, 2.78, 23.805], [6.751, 8.026, 21.99], [5.631, 2.779, 22.278], [7.07, 9.777, 23.805], [6.652, 3.047, 18.278], [8.1, 9.668, 20.063], [5.632, 9.777, 22.279], [8.383, 0.522, 17.927], [5.322, 9.74, 20.131], [0.381, 2.778, 22.275], [6.422, 6.603, 16.21], [8.218, 4.528, 23.378], [1.495, 1.027, 21.988], [6.879, 9.801, 18.456], [0.383, 6.279, 22.279], [2.707, 2.678, 19.65], [6.789, 6.311, 18.25], [4.226, 8.034, 21.797], [4.258, 2.778, 23.747], [8.964, 1.922, 12.719], [3.072, 3.32, 16.561], [5.198, 10.012, 13.131], [3.093, 4.916, 13.706], [0.09, 1.993, 12.099], [0.156, 9.762, 20.2], [1.194, 2.7, 18.687], [4.469, 8.318, 16.178], [8.141, 6.368, 19.816], [3.098, 7.543, 17.81], [5.864, 8.263, 14.392], [5.621, 8.108, 18.202], [2.925, 1.948, 10.536], [7.251, 10.358, 12.293], [0.537, 0.972, 18.546], [0.161, 6.333, 19.928], [4.229, 9.169, 11.519], [8.024, 4.626, 17.99], [1.43, 9.897, 18.75], [5.189, 1.433, 16.375], [2.856, 3.796, 12.38], [0.405, 9.751, 15.566], [4.779, 5.243, 13.852]]}, "structure_after_r2SCAN": {"cell_angstrom": [10.5, 10.5, 29.0], "elements": "O Si O Si O O O Si Si Si Si O O O O O O O Si O O O O O O O O Si Si O O O Si Si Si Si O O O O O Si O Si Si O O Si O O O Si Si Si O O Si O O O O O O O O O O Si Si O O Si O O O O Hf O Hf O Hf O O O O O O O Hf O O O O Hf O Hf Hf Hf Hf Hf O O O O O O O O Hf Hf O O O O O O O O Hf Hf O O Hf O Hf O O Hf O Hf O Hf O O Hf O Hf O Hf Hf O Hf O O O Ge Y Ge Ge O Ge Y O O O O O O O O O O Ge Ge O O O", "tags": "11100011011101111000110011011101001011001111000111100000000100000100000112211211111112122112122122112222121111211122211212222222211211212212112211111111111111111111111", "positions_angstrom": [[6.655, 2.656, 16.252], [3.088, 2.262, 12.116], [6.257, 2.876, 9.452], [8.991, 2.382, 6.295], [5.299, 9.043, 7.194], [9.316, 6.219, 5.209], [0.06, 3.288, 10.953], [8.403, 0.771, 11.674], [4.609, 7.704, 7.777], [1.681, 6.99, 11.982], [5.92, 4.363, 10.055], [1.778, 10.211, 10.121], [9.418, 9.768, 7.557], [10.118, 0.232, 11.48], [7.047, 5.426, 9.614], [2.813, 7.068, 10.843], [4.435, 4.899, 9.584], [3.86, 3.095, 8.082], [1.38, 1.75, 6.654], [6.755, 5.609, 5.202], [2.332, 6.536, 13.392], [4.751, 7.754, 9.344], [10.026, 8.776, 5.208], [5.055, 3.831, 5.943], [1.708, 2.513, 16.83], [8.242, 1.346, 10.169], [8.08, 2.36, 7.649], [4.297, 7.753, 10.882], [0.454, 4.76, 10.351], [7.176, 6.149, 13.503], [10.437, 7.407, 7.407], [6.039, 4.355, 11.683], [5.292, 5.45, 5.875], [2.692, 6.386, 6.226], [2.636, 0.865, 9.365], [8.342, 5.941, 8.835], [5.321, 6.83, 11.723], [9.712, 5.374, 9.515], [0.071, 2.704, 6.568], [8.96, 0.892, 5.591], [1.818, 4.466, 9.547], [0.592, 9.489, 10.893], [0.647, 5.832, 11.545], [7.101, 7.281, 14.711], [9.948, 10.167, 6.058], [8.339, 5.241, 7.394], [8.464, 3.611, 5.376], [7.288, 1.727, 8.914], [8.574, 7.913, 14.898], [0.991, 8.478, 12.084], [1.629, 1.678, 12.879], [4.161, 2.634, 6.56], [5.199, 0.071, 7.709], [8.218, 5.172, 5.775], [0.951, 0.298, 6.056], [2.693, 2.35, 5.889], [10.4, 7.28, 5.776], [2.547, 5.174, 7.319], [3.906, 0.121, 8.688], [10.235, 8.646, 9.841], [8.208, 7.57, 8.676], [5.4, 6.366, 7.242], [3.919, 6.022, 5.192], [6.625, 0.3, 8.417], [1.715, 1.569, 8.218], [4.341, 1.541, 12.694], [4.995, 1.237, 6.583], [9.597, 8.398, 8.406], [3.162, 4.442, 8.647], [3.12, 7.67, 7.12], [1.366, 6.71, 5.374], [5.884, 5.652, 12.669], [2.533, 4.471, 15.172], [1.895, 9.968, 23.724], [1.896, 6.47, 23.728], [5.374, 3.085, 20.077], [9.315, 1.146, 19.584], [1.894, 2.968, 23.724], [4.327, 1.283, 19.62], [8.433, 8.289, 17.758], [9.963, 8.372, 16.228], [0.512, 4.489, 18.263], [4.379, 2.54, 17.609], [2.92, 6.401, 19.838], [0.575, 8.626, 18.151], [4.3, 4.721, 21.714], [0.522, 6.771, 16.446], [9.55, 4.726, 21.713], [3.046, 8.219, 23.3], [2.642, 10.383, 17.253], [6.081, 1.257, 18.611], [9.554, 8.218, 21.715], [3.469, 9.813, 14.677], [3.042, 1.219, 23.297], [6.821, 1.221, 21.911], [2.14, 0.472, 15.492], [0.46, 9.968, 22.195], [5.711, 6.47, 22.199], [4.162, 8.124, 19.555], [9.469, 8.223, 19.608], [9.547, 1.225, 21.712], [1.575, 4.721, 21.91], [9.586, 9.972, 23.663], [9.584, 2.973, 23.664], [5.598, 4.888, 18.155], [9.588, 6.47, 23.67], [5.674, 10.426, 16.394], [8.222, 2.929, 19.603], [1.604, 6.405, 18.1], [9.382, 4.739, 19.53], [6.825, 4.722, 21.908], [3.016, 4.836, 17.711], [0.144, 2.944, 20.087], [5.472, 6.513, 20.002], [4.296, 1.22, 21.714], [7.147, 6.47, 23.727], [4.337, 9.971, 23.672], [3.814, 2.066, 15.316], [4.111, 4.772, 19.559], [8.292, 1.221, 23.296], [2.946, 10.008, 19.701], [4.337, 6.468, 23.668], [8.296, 8.219, 23.298], [1.58, 8.22, 21.908], [3.043, 4.718, 23.298], [7.144, 2.972, 23.725], [6.827, 8.219, 21.91], [5.707, 2.971, 22.198], [7.146, 9.969, 23.725], [6.75, 3.222, 18.203], [8.177, 9.854, 19.982], [5.708, 9.969, 22.199], [8.477, 0.704, 17.852], [5.404, 9.923, 20.045], [0.457, 2.971, 22.195], [6.521, 6.743, 16.146], [8.294, 4.721, 23.298], [1.571, 1.22, 21.908], [6.963, 9.982, 18.381], [0.459, 6.471, 22.198], [2.794, 2.851, 19.565], [6.877, 6.483, 18.185], [4.302, 8.226, 21.717], [4.334, 2.97, 23.667], [8.983, 1.937, 12.713], [3.141, 3.471, 16.496], [5.232, 10.098, 13.083], [3.128, 4.989, 13.659], [0.11, 2.029, 12.11], [0.24, 9.938, 20.123], [1.276, 2.871, 18.613], [4.558, 8.487, 16.119], [8.226, 6.558, 19.741], [3.183, 7.715, 17.727], [5.933, 8.358, 14.315], [5.704, 8.288, 18.122], [2.904, 1.975, 10.516], [7.291, 10.362, 12.248], [0.614, 1.149, 18.492], [0.244, 6.521, 19.834], [4.244, 9.206, 11.498], [8.119, 4.811, 17.916], [1.508, 10.078, 18.675], [5.278, 1.618, 16.281], [2.895, 3.871, 12.327], [0.493, 9.909, 15.464], [4.816, 5.294, 13.843]]}, "run_times": ["melt and quench of 2 cells with the learned potential PET-MAD, 64 runs (167 atoms): 2,322 to 6,673 s each on 4 vCPUs (AMD EPYC, Intel Xeon).", "r²SCAN relaxation, 127 runs (167 atoms): 107 to 737 s each on 16 vCPUs (AMD EPYC, Intel Xeon).", "HSE06 single point, 4 runs (167 atoms): 471 to 529 s each on 16 vCPUs (AMD EPYC)."]}